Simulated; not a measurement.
{"material": "β-AlIn₀.₂₅Ga₀.₇₅O₃/β-In₀.₂₅Ga₁.₇₅O₃ on β-Ga₂O₃(−201)", "family": "junctions of β-Ga₂O₃'s alloys", "design": {"substrate": "beta-Ga2O3", "face": "-201", "first": "beta-AlIn0.25Ga0.75O3", "second": "beta-In0.25Ga1.75O3"}, "junction": "β-AlIn₀.₂₅Ga₀.₇₅O₃/β-In₀.₂₅Ga₁.₇₅O₃ on β-Ga₂O₃(−201)", "structure": "β-gallia", "substrate": "β-Ga₂O₃", "face": "(−201)", "method": {"program": "dft", "version": "0.2.0 for most permittivities and relaxations of superlattices", "settings": "PAW at 520 eV. Each layer is relaxed in r²SCAN as a strained bulk crystal. Its band edges are those of a dielectric-dependent hybrid, which is PBE0 with its share of exact exchange set once to the inverse of the layer's electronic permittivity in r²SCAN. r²SCAN adds the shifts from a finer k-mesh and from spin–orbit coupling. The potentials at the atoms of an r²SCAN superlattice line up the two layers, whose middles are held while the interfaces relax, and the barriers are the mean of its two interfaces'."}, "check_against_measurements": {"summary": "The barrier for electrons was compared with 10 measured junctions of β-(Al,Ga)₂O₃ on β-Ga₂O₃ (Bhuiyan et al., 2020, 2021 and 2023; Wakabayashi et al., 2018), each a valence offset from photoemission plus measured gaps, with up to 52% Al, which was rounded to eighths. Its mean error was 0.07 eV in a value and 0.12 eV in a change between two junctions, but nine of the ten come from one laboratory and are uncertain by 0.15 to 0.2 eV, and four are on (100), which isn't offered here since its calculated value depends by up to 0.2 eV on where the alloy's cell is cut. The barrier for holes, on which the type of alignment rests, failed its check, and the face's effect, alloys with In or more Al, other substrates and the gaps are unchecked.", "properties": {"barrier for electrons": {"bar": "met", "least_change_taken_as_resolved": "0.2 eV"}}, "failed": {"barrier for holes": "an error in a change of 0.133 eV, against a bar of 0.06 and 0.125 for predicting no change"}}, "warnings": "An alloy is one small ordered cell, the interfaces are undoped, and the atoms don't vibrate. Whether a layer could be grown, or would relax its strain, separate or take another structure, is untested.", "definitions": "The barrier for electrons is the second layer's conduction edge less the first's, and that for holes is the first's valence edge less the second's. Of the four methods, the last is the result, and the only one that the check against measurements speaks of. The substrate only sets the lattice in the plane. Strain is positive under tension, against a lattice that in an alloy is interpolated linearly between calculated ones.", "barriers_from_the_first_layer_into_the_second_eV": {"r²SCAN": {"electrons": -0.601, "holes": 0.018}, "HSE06": {"electrons": -0.546, "holes": -0.0}, "dielectric-dependent hybrid": {"electrons": -0.66, "holes": -0.215}, "that hybrid with spin–orbit coupling": {"electrons": -0.661, "holes": -0.215}}, "calculated_alignment": "straddling (type I)", "layers": [{"material": "β-AlIn₀.₂₅Ga₀.₇₅O₃", "is_an_ordered_model_of_an_alloy": true, "strains_along_the_cell_vectors_in_the_plane_percent": [0.11, 0.6], "principal_strains_in_the_plane_percent": [0.11, 0.6], "strain_along_the_growth_percent": -0.18, "mean_bonds_A": {"In–O": 2.132, "Al–O": 1.955, "Al–O in tetrahedra": 1.797, "Ga–O in tetrahedra": 1.841}, "electronic_permittivity_r2scan": 3.4, "share_of_exact_exchange": 0.294, "orbitals_of_the_edges_r2scan": {"valence": {"O 2p": 0.98, "Al 3p": 0.007}, "conduction": {"O 2s": 0.286, "O 2p": 0.09, "In 5s": 0.165, "Al 3s": 0.14, "Al 3p": 0.008, "Ga 4s": 0.296, "Ga 4p": 0.011}}, "gap_eV": {"r²SCAN": 3.452, "HSE06": 4.558, "dielectric-dependent hybrid": 5.746, "that hybrid with spin–orbit coupling": 5.746}, "structure_before_relaxing_A": {"symbols": ["O", "O", "O", "O", "O", "O", "O", "O", "O", "O", "O", "O", "In", "Al", "Al", "Al", "Al", "Ga", "Ga", "Ga"], "cell": [[14.736743, 0.0, 0.0], [0.0, 3.039, 0.0], [3.399113, 0.0, 4.64372]], "positions": [[3.287064, 0.0, 1.007687], [10.655436, 1.5195, 1.007687], [13.052986, 0.0, 1.021618], [5.684614, 1.5195, 1.021618], [8.21019, 0.0, 1.230586], [15.578561, 1.5195, 1.230586], [9.925667, 0.0, 3.413134], [2.557295, 1.5195, 3.413134], [5.082871, 0.0, 3.622101], [12.451243, 1.5195, 3.622101], [14.848792, 0.0, 3.636033], [7.480421, 1.5195, 3.636033], [5.030887, 0.0, 0.027862], [12.399259, 1.5195, 0.027862], [13.104969, 0.0, 4.615858], [5.736597, 1.5195, 4.615858], [14.719095, 0.0, 1.787832], [7.350723, 1.5195, 1.787832], [3.416761, 0.0, 2.855888], [10.785133, 1.5195, 2.855888]]}, "structure_after_relaxing_A": {"symbols": ["O", "O", "O", "O", "O", "O", "O", "O", "O", "O", "O", "O", "In", "Al", "Al", "Al", "Al", "Ga", "Ga", "Ga"], "cell": [[14.736743, 0.0, 0.0], [0.0, 3.039, 0.0], [3.457972, 0.0, 4.645334]], "positions": [[3.086415, -0.0, 1.039402], [10.767734, 1.5195, 0.932976], [13.088442, -0.0, 0.976015], [5.774013, 1.5195, 1.174379], [8.386043, 0.0, 1.196923], [15.463476, 1.5195, 1.257423], [10.16043, 0.0, 3.339848], [2.503892, 1.5195, 3.447463], [4.974859, -0.0, 3.753018], [12.619109, 1.5195, 3.677327], [14.897972, -0.0, 3.597919], [7.332486, 1.5195, 3.600368], [5.01572, -0.0, -0.014876], [12.409303, 1.5195, -0.00709], [13.279413, 0.0, 4.608712], [5.621607, 1.5195, 4.675388], [14.690687, -0.0, 1.784245], [7.488544, 1.5195, 1.744209], [3.359591, -0.0, 2.887664], [11.027418, 1.5195, 2.782024]]}}, {"material": "β-In₀.₂₅Ga₁.₇₅O₃", "is_an_ordered_model_of_an_alloy": true, "strains_along_the_cell_vectors_in_the_plane_percent": [-1.73, -1.52], "principal_strains_in_the_plane_percent": [-1.73, -1.52], "strain_along_the_growth_percent": 1.47, "mean_bonds_A": {"In–O": 2.131, "Ga–O": 1.998, "Ga–O in tetrahedra": 1.841}, "electronic_permittivity_r2scan": 3.8, "share_of_exact_exchange": 0.263, "orbitals_of_the_edges_r2scan": {"valence": {"O 2p": 0.982, "Ga 4p": 0.005, "Ga 3d": 0.007}, "conduction": {"O 2s": 0.312, "O 2p": 0.015, "In 5s": 0.106, "Ga 4s": 0.551, "Ga 4p": 0.015}}, "gap_eV": {"r²SCAN": 2.869, "HSE06": 4.012, "dielectric-dependent hybrid": 4.871, "that hybrid with spin–orbit coupling": 4.871}, "structure_before_relaxing_A": {"symbols": ["O", "O", "O", "O", "O", "O", "O", "O", "O", "O", "O", "O", "In", "Ga", "Ga", "Ga", "Ga", "Ga", "Ga", "Ga"], "cell": [[14.736743, 0.0, 0.0], [0.0, 3.039, 0.0], [3.49554, 0.0, 4.776452]], "positions": [[3.307989, 0.0, 1.03649], [10.67636, 1.5195, 1.03649], [13.0742, 0.0, 1.050819], [5.705828, 1.5195, 1.050819], [8.235743, 0.0, 1.26576], [15.604115, 1.5195, 1.26576], [9.99654, 0.0, 3.510692], [2.628169, 1.5195, 3.510692], [5.158084, 0.0, 3.725632], [12.526455, 1.5195, 3.725632], [14.924294, 0.0, 3.739962], [7.555923, 1.5195, 3.739962], [5.031466, 0.0, 0.028659], [12.399838, 1.5195, 0.028659], [13.200817, 0.0, 4.747793], [5.832445, 1.5195, 4.747793], [14.756219, 0.0, 1.838934], [7.387848, 1.5195, 1.838934], [3.476064, 0.0, 2.937518], [10.844436, 1.5195, 2.937518]]}, "structure_after_relaxing_A": {"symbols": ["O", "O", "O", "O", "O", "O", "O", "O", "O", "O", "O", "O", "In", "Ga", "Ga", "Ga", "Ga", "Ga", "Ga", "Ga"], "cell": [[14.736743, 0.0, 0.0], [0.0, 3.039, 0.0], [3.434852, 0.0, 4.799467]], "positions": [[3.158872, 0.0, 1.077768], [10.693523, 1.5195, 0.992275], [13.031119, 0.0, 1.060572], [5.746108, 1.5195, 1.242337], [8.277822, -0.0, 1.256624], [15.507452, 1.5195, 1.295759], [10.113248, -0.0, 3.423525], [2.555837, 1.5195, 3.535228], [5.003913, 0.0, 3.806864], [12.551411, 1.5195, 3.733213], [14.893311, -0.0, 3.752613], [7.410018, 1.5195, 3.72015], [5.070134, -0.0, 0.001222], [12.417858, 1.5195, -0.011127], [13.17319, 0.0, 4.773015], [5.647355, 1.5195, 4.807818], [14.676385, 0.0, 1.891449], [7.440433, 1.5195, 1.869412], [3.389092, -0.0, 2.931362], [10.958874, 1.5195, 2.834595]]}}], "superlattice": {"thicknesses_A": {"β-AlIn₀.₂₅Ga₀.₇₅O₃": 13.9, "β-In₀.₂₅Ga₁.₇₅O₃": 14.4}, "atoms_held": [1, 4, 7, 10, 13, 16, 19, 22, 25, 28, 31, 34, 37, 40, 43, 46, 49, 52, 55, 58, 61, 64, 67, 70, 73, 76, 79, 82, 85, 88, 91, 94, 97, 100, 103, 106, 109, 112, 115, 118], "structure_before_relaxing_A": {"symbols": ["O", "O", "O", "O", "O", "O", "O", "O", "O", "O", "O", "O", "O", "O", "O", "O", "O", "O", "O", "O", "O", "O", "O", "O", "O", "O", "O", "O", "O", "O", "O", "O", "O", "O", "O", "O", "In", "In", "In", "Al", "Al", "Al", "Al", "Al", "Al", "Al", "Al", "Al", "Al", "Al", "Al", "Ga", "Ga", "Ga", "Ga", "Ga", "Ga", "Ga", "Ga", "Ga", "O", "O", "O", "O", "O", "O", "O", "O", "O", "O", "O", "O", "O", "O", "O", "O", "O", "O", "O", "O", "O", "O", "O", "O", "O", "O", "O", "O", "O", "O", "O", "O", "O", "O", "O", "O", "In", "In", "In", "Ga", "Ga", "Ga", "Ga", "Ga", "Ga", "Ga", "Ga", "Ga", "Ga", "Ga", "Ga", "Ga", "Ga", "Ga", "Ga", "Ga", "Ga", "Ga", "Ga", "Ga"], "cell": [[14.736743, 0.0, 0.0], [0.0, 3.039, 0.0], [5.941729, 0.0, 28.334403]], "positions": [[3.086415, 0.0, 1.039402], [6.544387, 0.0, 5.684736], [10.002359, 0.0, 10.33007], [10.767734, 1.5195, 0.932976], [14.225706, 1.5195, 5.57831], [2.946935, 1.5195, 10.223644], [13.088442, 0.0, 0.976015], [1.809671, 0.0, 5.621349], [5.267643, 0.0, 10.266683], [5.774013, 1.5195, 1.174379], [9.231985, 1.5195, 5.819713], [12.689957, 1.5195, 10.465047], [8.386043, 0.0, 1.196923], [11.844015, 0.0, 5.842257], [15.301987, 0.0, 10.487591], [0.726733, 1.5195, 1.257423], [4.184705, 1.5195, 5.902757], [7.642677, 1.5195, 10.548091], [10.16043, 0.0, 3.339848], [13.618402, 0.0, 7.985182], [17.076374, 0.0, 12.630516], [2.503892, 1.5195, 3.447463], [5.961864, 1.5195, 8.092797], [9.419836, 1.5195, 12.738131], [4.974859, 0.0, 3.753018], [8.432831, 0.0, 8.398352], [11.890803, 0.0, 13.043686], [12.619109, 1.5195, 3.677327], [16.077081, 1.5195, 8.322661], [4.79831, 1.5195, 12.967995], [14.897972, 0.0, 3.597919], [3.619201, 0.0, 8.243253], [7.077173, 0.0, 12.888587], [7.332486, 1.5195, 3.600368], [10.790458, 1.5195, 8.245702], [14.24843, 1.5195, 12.891036], [10.957449, 0.0, 28.319527], [8.473692, 0.0, 4.630458], [11.931664, 0.0, 9.275792], [18.351032, 1.5195, 28.327313], [1.130532, 1.5195, 4.638244], [4.588504, 1.5195, 9.283578], [13.279413, 0.0, 4.608712], [2.000642, 0.0, 9.254046], [5.458614, 0.0, 13.89938], [5.621607, 1.5195, 4.675388], [9.079579, 1.5195, 9.320722], [12.537551, 1.5195, 13.966056], [14.690687, 0.0, 1.784245], [3.411916, 0.0, 6.429579], [6.869888, 0.0, 11.074913], [7.488544, 1.5195, 1.744209], [10.946516, 1.5195, 6.389543], [14.404488, 1.5195, 11.034877], [3.359591, 0.0, 2.887664], [6.817563, 0.0, 7.532998], [10.275535, 0.0, 12.178332], [11.027418, 1.5195, 2.782024], [14.48539, 1.5195, 7.427358], [3.206619, 1.5195, 12.072692], [13.532788, 0.0, 15.01377], [16.96764, 0.0, 19.813237], [5.665749, 0.0, 24.612704], [6.330696, 1.5195, 14.928277], [9.765548, 1.5195, 19.727744], [13.2004, 1.5195, 24.527211], [8.668292, 0.0, 14.996574], [12.103144, 0.0, 19.796041], [15.537996, 0.0, 24.595508], [16.120024, 1.5195, 15.178339], [4.818133, 1.5195, 19.977806], [8.252985, 1.5195, 24.777273], [3.914995, 0.0, 15.192626], [7.349847, 0.0, 19.992093], [10.784699, 0.0, 24.79156], [11.144625, 1.5195, 15.231761], [14.579477, 1.5195, 20.031228], [18.014329, 1.5195, 24.830695], [5.750421, 0.0, 17.359527], [9.185273, 0.0, 22.158994], [12.620125, 0.0, 26.958461], [12.929753, 1.5195, 17.47123], [16.364605, 1.5195, 22.270697], [19.799457, 1.5195, 27.070164], [15.377829, 0.0, 17.742866], [18.812681, 0.0, 22.542333], [7.51079, 0.0, 27.3418], [8.188584, 1.5195, 17.669215], [11.623436, 1.5195, 22.468682], [15.058288, 1.5195, 27.268149], [10.530484, 0.0, 17.688615], [13.965336, 0.0, 22.488082], [17.400188, 0.0, 27.287549], [17.783934, 1.5195, 17.656152], [6.482043, 1.5195, 22.455619], [9.916895, 1.5195, 27.255086], [15.44405, 0.0, 13.937224], [4.142159, 0.0, 18.736691], [7.577011, 0.0, 23.536158], [8.055031, 1.5195, 13.924875], [11.489883, 1.5195, 18.724342], [14.924735, 1.5195, 23.523809], [8.810363, 0.0, 18.709017], [12.245215, 0.0, 23.508484], [15.680067, 0.0, 28.307951], [16.021271, 1.5195, 18.74382], [19.456123, 1.5195, 23.543287], [2.212503, 1.5195, 0.008351], [10.313558, 0.0, 15.827451], [13.74841, 0.0, 20.626918], [17.183262, 0.0, 25.426385], [17.814349, 1.5195, 15.805414], [6.512458, 1.5195, 20.604881], [9.94731, 1.5195, 25.404348], [13.763008, 0.0, 16.867364], [17.19786, 0.0, 21.666831], [5.895969, 0.0, 26.466298], [6.596047, 1.5195, 16.770597], [10.030899, 1.5195, 21.570064], [13.465751, 1.5195, 26.369531]]}, "structure_after_relaxing_A": {"symbols": ["O", "O", "O", "O", "O", "O", "O", "O", "O", "O", "O", "O", "O", "O", "O", "O", "O", "O", "O", "O", "O", "O", "O", "O", "O", "O", "O", "O", "O", "O", "O", "O", "O", "O", "O", "O", "In", "In", "In", "Al", "Al", "Al", "Al", "Al", "Al", "Al", "Al", "Al", "Al", "Al", "Al", "Ga", "Ga", "Ga", "Ga", "Ga", "Ga", "Ga", "Ga", "Ga", "O", "O", "O", "O", "O", "O", "O", "O", "O", "O", "O", "O", "O", "O", "O", "O", "O", "O", "O", "O", "O", "O", "O", "O", "O", "O", "O", "O", "O", "O", "O", "O", "O", "O", "O", "O", "In", "In", "In", "Ga", "Ga", "Ga", "Ga", "Ga", "Ga", "Ga", "Ga", "Ga", "Ga", "Ga", "Ga", "Ga", "Ga", "Ga", "Ga", "Ga", "Ga", "Ga", "Ga", "Ga"], "cell": [[14.736743, 0.0, 0.0], [0.0, 3.039, 0.0], [5.941729, 0.0, 28.334403]], "positions": [[3.129783, 0.0, 1.029981], [6.544387, 0.0, 5.684736], [10.011065, 0.0, 10.333402], [10.806677, 1.5195, 0.938489], [14.225706, 1.5195, 5.57831], [2.943226, 1.5195, 10.225381], [13.108079, 0.0, 0.960931], [1.809671, 0.0, 5.621349], [5.263883, -0.0, 10.260308], [5.745303, 1.5195, 1.159005], [9.231985, 1.5195, 5.819713], [12.694144, 1.5195, 10.481377], [8.326082, -0.0, 1.213962], [11.844015, 0.0, 5.842257], [15.295877, -0.0, 10.488987], [0.695858, 1.5195, 1.281593], [4.184705, 1.5195, 5.902757], [7.644833, 1.5195, 10.556911], [10.154571, -0.0, 3.334916], [13.618402, 0.0, 7.985182], [17.044905, -0.0, 12.631741], [2.504667, 1.5195, 3.440177], [5.961864, 1.5195, 8.092797], [9.47544, 1.5195, 12.742156], [4.976995, 0.0, 3.755086], [8.432831, 0.0, 8.398352], [11.940825, 0.0, 13.057546], [12.621457, 1.5195, 3.677241], [16.077081, 1.5195, 8.322661], [4.74725, 1.5195, 12.993235], [14.897941, -0.0, 3.609747], [3.619201, 0.0, 8.243253], [7.005598, -0.0, 12.884477], [7.321014, 1.5195, 3.6132], [10.790458, 1.5195, 8.245702], [14.281716, 1.5195, 12.92677], [10.981718, 0.0, 28.271112], [8.473692, 0.0, 4.630458], [11.938957, 0.0, 9.281249], [18.396503, 1.5195, 28.310382], [1.130532, 1.5195, 4.638244], [4.585207, 1.5195, 9.282798], [13.280496, -0.0, 4.615043], [2.000642, 0.0, 9.254046], [5.388951, -0.0, 13.931972], [5.62071, 1.5195, 4.680364], [9.079579, 1.5195, 9.320722], [12.587727, 1.5195, 13.981716], [14.678903, -0.0, 1.802921], [3.411916, 0.0, 6.429579], [6.859578, -0.0, 11.069893], [7.441446, 1.5195, 1.761545], [10.946516, 1.5195, 6.389543], [14.41104, 1.5195, 11.06472], [3.367364, 0.0, 2.881089], [6.817563, 0.0, 7.532998], [10.331245, 0.0, 12.179273], [11.028119, 1.5195, 2.784421], [14.48539, 1.5195, 7.427358], [3.174764, 1.5195, 12.078253], [13.493929, -0.0, 15.022989], [16.96764, 0.0, 19.813237], [5.656853, -0.0, 24.612276], [6.298681, 1.5195, 14.922017], [9.765548, 1.5195, 19.727744], [13.204231, 1.5195, 24.525488], [8.65437, -0.0, 15.008546], [12.103144, 0.0, 19.796041], [15.54089, -0.0, 24.602718], [16.151127, 1.5195, 15.192763], [4.818133, 1.5195, 19.977806], [8.247326, 1.5195, 24.761872], [3.977312, 0.0, 15.176419], [7.349847, 0.0, 19.992093], [10.790188, 0.0, 24.787869], [11.178531, 1.5195, 15.211278], [14.579477, 1.5195, 20.031228], [18.009567, 1.5195, 24.82135], [5.756216, 0.0, 17.362352], [9.185273, 0.0, 22.158994], [12.650841, 0.0, 26.955834], [12.929711, 1.5195, 17.479668], [16.364605, 1.5195, 22.270697], [19.749623, 1.5195, 27.073254], [15.375164, -0.0, 17.742021], [18.812681, 0.0, 22.542333], [7.463583, -0.0, 27.331645], [8.186466, 1.5195, 17.670017], [11.623436, 1.5195, 22.468682], [15.104903, 1.5195, 27.247797], [10.531748, 0.0, 17.67535], [13.965336, 0.0, 22.488082], [17.46988, 0.0, 27.291657], [17.795277, 1.5195, 17.643574], [6.482043, 1.5195, 22.455619], [9.884503, 1.5195, 27.218867], [15.420523, -0.0, 13.98441], [4.142159, 0.0, 18.736691], [7.569153, -0.0, 23.530123], [8.011105, 1.5195, 13.940213], [11.489883, 1.5195, 18.724342], [14.92825, 1.5195, 23.524574], [8.810879, 0.0, 18.702702], [12.245215, 0.0, 23.508484], [15.749215, 0.0, 28.276752], [16.02241, 1.5195, 18.738934], [19.456123, 1.5195, 23.543287], [2.164672, 1.5195, -0.004548], [10.327805, 0.0, 15.805674], [13.74841, 0.0, 20.626918], [17.191473, 0.0, 25.434053], [17.863045, 1.5195, 15.787295], [6.512458, 1.5195, 20.604881], [9.940383, 1.5195, 25.374008], [13.755038, -0.0, 16.875114], [17.19786, 0.0, 21.666831], [5.843731, -0.0, 26.467427], [6.596766, 1.5195, 16.767204], [10.030899, 1.5195, 21.570064], [13.497052, 1.5195, 26.363396]]}}, "run_times": ["r²SCAN relaxation of a strained layer in the DFT code (20 atoms): 40 s on 16 vCPUs (AMD EPYC).", "r²SCAN bands and permittivity of a strained layer in the DFT code (20 atoms): 39 s on 16 vCPUs (AMD EPYC).", "r²SCAN, HSE06, dielectric-dependent hybrid and spin–orbit levels of a strained layer in the DFT code (20 atoms): 39 s on 16 vCPUs (AMD EPYC).", "r²SCAN relaxation of a strained layer in the DFT code (20 atoms): 43 s on 16 vCPUs (AMD EPYC).", "r²SCAN bands and permittivity of a strained layer in the DFT code (20 atoms): 186 s on 16 vCPUs (AMD EPYC).", "r²SCAN, HSE06, dielectric-dependent hybrid and spin–orbit levels of a strained layer in the DFT code (20 atoms): 80 s on 16 vCPUs (AMD EPYC).", "r²SCAN relaxation of the superlattice (120 atoms): 82 s on 16 vCPUs (AMD EPYC)."]}